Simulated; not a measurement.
{"formula": "CuCrO2", "space_group": "R-3m", "property": "the electronic and static permittivities, Born charges and optical vibrations at Γ", "method": {"name": "the dielectric response, starting from the crystal as relaxed in HSE06+D3", "program": "our DFT code", "run_in": "HSE06+D3", "as_run": ["Our DFT code calculated the response to a field and the vibrations at Γ by perturbation theory in HSE06+D3, for the relaxed crystal, in its magnetic order and averaged over that order's domains. The force constants come from a coarser k-mesh than usual, on which soft polar vibrations come out too soft."], "by_quantity": ["birefringence: HSE06+D3, of the electrons alone, at long wavelengths; in size", "refractive index: HSE06+D3, of the electrons alone, at long wavelengths"], "in_general": "Perturbation theory gives the electronic permittivity and, except in most magnets, the Born charges. Where it can't take the ground state's functional, another stands in. Harmonic vibrations give the ions' part. Against measurements, r²SCAN's electronic permittivity was typically 5% off (HSE06's 2%), at worst 31% high or 66% low, and the top frequency 3%. Across 120 crystals, r²SCAN's static permittivity was typically 4% off below 20, and 21% above. Our DFT code gives the electrons' response and force constants. A repeat uses VASP. Our own scripts take slopes where runs give only forces or Berry phases, impose symmetry and sum rules, find the modes, and apply Gonze and Lee's formulas."}, "notes": ["Our DFT code calculated the response to a field and the vibrations at Γ by perturbation theory in HSE06+D3, for the relaxed crystal, in its magnetic order and averaged over that order's domains. The force constants come from a coarser k-mesh than usual, on which soft polar vibrations come out too soft."], "structure": {"cell": {"a": 2.944, "c": 17.017}, "sites": [["Cu", "3a", 0, 0, 0], ["Cr", "3b", 0, 0, 0.5], ["O", "6c", 0, 0, 0.1078]], "relaxed_in": "HSE06+D3", "starting_structure": "a measured one from the Crystallography Open Database"}, "values": {"electronic_permittivity": 5.64, "static_permittivity": 8.4, "refractive_index": 2.375, "birefringence": 0.279, "lowest_optical_vibration_at_Γ_in_cm⁻¹": 140, "highest_vibration_at_Γ_without_the_longitudinal_shift_in_cm⁻¹": 735, "highest_vibration_at_Γ_with_the_longitudinal_shift_in_cm⁻¹": 801}, "notes_on_the_results": {"notes": ["Electronic permittivity ε∞, with the ions held: 6.07 in the plane of a and b and 4.78 along c, with a mean of 5.64. Well below the gap and above the vibrations, the mean gives a refractive index of 2.375, and the birefringence is 0.279, with the lower index for a field along c.", "Born charges in e, as means over directions: Cu +0.92 (principal values +0.62, +0.62 and +1.53), Cr +3.11 (principal values +2.08, +3.63 and +3.63), O −2.02 (principal values −2.12, −2.12 and −1.80).", "Static permittivity, with the ions free and the cell held: 9.66 in the plane of a and b and 5.97 along c, with a mean of 8.43. Of the 2.79 that the ions add to the mean, 2.35 comes from the vibration at 519 cm⁻¹ (kinetic energy 67% O and 33% Cr) and 0.39 from that at 717 cm⁻¹ (78% O and 13% Cr). The polar vibrations' mean frequency, weighted by what each adds and taken over inverse squares, is 538 cm⁻¹. That leaves out those under 519 cm⁻¹, which together add only 0.04.", "Optical vibrations at Γ, without the longitudinal shift, in cm⁻¹: 140* (×2), 392*, 472 (×2), 519* (×2), 717*, 735. Those marked * are infrared-active. The lowest one's kinetic energy is 57% Cu, 32% Cr and 12% O, and the highest one's 100% O. With the field that a long polar wave brings, the highest frequency in any direction is 801 cm⁻¹, and that vibration's kinetic energy is 78% O and 14% Cr."]}, "run_times": {"this_calculation": ["Our DFT code, HSE06+D3 DFPT Γ-point phonons with their ground state (16 atoms, 24 k-points, spin-polarised): 29 min on 16 vCPUs (AMD EPYC).", "Our DFT code, HSE06 single point (16 atoms, 24 k-points, spin-polarised): 56 s on 16 vCPUs (AMD EPYC).", "Our DFT code, HSE06 DFPT permittivity and Born charges with their ground state (16 atoms, 24 k-points, spin-polarised): 12 min on 16 vCPUs (AMD EPYC).", "Our DFT code, HSE06 DFPT permittivity and Born charges with their ground state (16 atoms, 126 k-points, spin-polarised): 22 min on 32 vCPUs (AMD EPYC).", "Together these used 23 vCPU-hours."]}}